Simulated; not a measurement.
{"formula": "Ce2Rh2Ga", "space_group": "P-1", "property": "plasma frequency and Fermi velocity", "method": {"name": "r²SCAN", "program": "The DFT code and BoltzTraP2 26.3.1", "known_error": "In our tests on 28 metals, its plasma frequencies missed the measured ones by 13% in the median and were mostly too high, most of all in the magnets Fe and FeSn, at 1.7 and 2.6 times the measured."}, "notes": ["BoltzTraP2 interpolated the bands from 2356 irreducible k-points. The sums over the Fermi surface are at 300 K, without spin–orbit coupling. The plasma frequency is Drude's, unscreened. All electrons are taken to have one mean free path λ, which isn't calculated. Correlations that make electrons heavier are left out.", "These are the figures of the magnetic order that is given, and can change much with that order.", "Where Ce's 4f states lie at the Fermi level, their correlation can make the real velocity and plasma frequency far lower.", "The remaining notes are on the crystal's structure and ground state.", "The crystal's structure is within 0.1 Å of space group C2/m.", "r²SCAN leaves the 4f electron of trivalent Ce at the Fermi level, which can make an insulator a metal. A partly filled 4f shell has several states in r²SCAN, and a calculation can end in one that is up to 0.1 eV per atom above the lowest.", "r²SCAN can give a metal moments that are too large, or that the real one lacks, and can choose the wrong order."], "caution": "The crystal's structure or ground state is in some doubt; see the notes after the results.", "structure": {"cell": {"a": 5.369, "b": 5.387, "c": 7.823, "alpha": 87.48, "beta": 87.24, "gamma": 64.85}, "sites": [["Ce", "2i", 0.1547, 0.1518, 0.5822], ["Ce", "2i", 0.3367, 0.3399, 0.1313], ["Rh", "2i", 0.146, 0.638, 0.7731], ["Rh", "2i", 0.3636, 0.8481, 0.2259], ["Ga", "1a", 0, 0, 0], ["Ga", "1h", 0.5, 0.5, 0.5]], "relaxed_in": "r²SCAN", "starting_structure": "a calculated one from the Open Quantum Materials Database"}, "values": {"plasma_frequency_eV": 1.53, "rms_fermi_velocity_1e5_m_per_s": 1.32, "resistivity_times_mean_free_path_1e-16_ohm_m2": 30.5, "lowest_plasma_frequency_eV": 1.26, "highest_plasma_frequency_eV": 1.91, "resistivity_times_mean_free_path_along_best_axis_1e-16_ohm_m2": 21.5, "resistivity_times_mean_free_path_along_worst_axis_1e-16_ohm_m2": 40.3}, "ground_state": {"method": "r²SCAN", "program": "dft", "energy_above_hull_meV_per_atom": 26, "magnetic_order": "antiferromagnetic", "kind_of_order_is_decided_in_this_method": false}, "notes_on_the_results": {"notes": ["The plasma frequency is 1.91 eV normal to the ab plane, 1.33 at 2° from a and 1.26 at 3° from the normal to the ac plane, with a root mean square of 1.53. On their own k-mesh, these sums have 1.04 states per eV and atom at the Fermi level.", "The resistivity times λ is 21.5 × 10⁻¹⁶ Ω m² at 2° from the normal to the ab plane, 37.1 at 5° from a and 40.3 at 5° from the normal to the ac plane, with a harmonic mean of 30.5.", "The remaining notes are on the crystal's structure and ground state.", "The crystal's relaxation began in space group Cmce with 10 atoms in the primitive cell, and didn't keep that symmetry.", "The magnetic order is undecided, since the lowest states are too close to rank with confidence."]}, "run_times": {"this_property": ["r²SCAN single point with band energies, 19 runs (20 atoms, 256 k-points, spin-polarised): from 10 min (bands at 106 k-points) to 27 min (bands at 295 k-points) on 16 vCPUs, summing to 4.5 h.", "BoltzTraP2, band interpolation and Boltzmann transport, 4 runs (20 atoms): from 8 s (40 bands, 106 irreducible k-points) to 48 s (42 bands, 2,356 irreducible k-points) on 4 vCPUs, summing to 81 s.", "Together these used 72 vCPU-hours."]}}